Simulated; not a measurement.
{"property": "adsorption energy", "adsorbate": "SiCl4", "adsorbate_name": "silicon tetrachloride", "adsorbate_formula": "Cl4Si", "surface": "bare monoclinic ZrO₂(-111)", "series": ["Adsorption of the chlorosilanes on bare monoclinic ZrO₂(-111), changing the number of Cl", "Adsorption of the methylchlorosilanes on bare monoclinic ZrO₂(-111), changing the number of Cl", "Adsorption of the compounds SiX4 on bare monoclinic ZrO₂(-111), changing the ligands", "Adsorption of the compounds MCl4 on bare monoclinic ZrO₂(-111), changing the central atom M", "Adsorption of SiCl4 on bare oxides, changing the oxide", "Adsorption of SiCl4 on monoclinic ZrO₂(-111), changing how the surface is ended"], "definition": "The energy of the slab with one adsorbate, less those of the relaxed clean slab and the free adsorbate, so that a negative one means binding. It has no zero-point, thermal or spin–orbit term.", "method": "Plane-wave PAW DFT, with a dipole correction and Gaussian smearing of 0.01 eV, extrapolated to none. r²SCAN+rVV10 relaxed the slabs at a cutoff of 570 eV with the Γ point. rev-vdW-DF2, RPBE-D3, HSE06-D3 and ωB97M-V are self-consistent single points on those structures, at 510 eV (570 for ωB97M-V). D3 is the dftd3 library's, with zero damping for RPBE and Becke–Johnson damping for HSE06. The free adsorbate is in a box, at Γ. The DFT code's cutoffs are the middle of a smooth edge, and its single points have its search for lower electronic states. The slab's runs have no spin, and that with the adsorbate was tested for a magnetic state.", "slab": "The slab was cut from the bulk crystal, with 3 trilayers, of which the lowest is held. Its back is bare and relaxed. Its cell has 72 O and 36 Zr, and one adsorbate on one side, which is 0.75 per nm².", "search": "The learned potential PET-MAD with D3 and another learned potential proposed poses from 208 starts and 48 further moves. DFT took a few steps in 12 trials, and went on to relax 4. The search was for the whole molecule, and didn't look for its reactions, whose products may lie much lower. Starts were put in contact, so a barrier may lie between the gas and a structure here.", "known_errors": "Against 25 measured energies of small molecules on bare MgO, TiO₂ and ZnO, r²SCAN+rVV10 passed our check. It missed them by 0.12 eV on average (20% of their mean), always binding too strongly, and changes between like cases by 0.08 eV (23%). The other methods' errors in the energies were 9% in rev-vdW-DF2, 17% in RPBE-D3, 24% in HSE06-D3 and 19% in ωB97M-V. None of those adsorbates had Cl or Si, so this case counts as unchecked. In 76 adsorptions of molecules on silicon and, less often, its oxide and nitride, mostly weak ones, the mean differences from our values corrected to CCSD(T) were 8% (0.05 eV) for r²SCAN+rVV10, 10% for rev-vdW-DF2, 12% for ωB97M-V, 15% for RPBE-D3 and 17% for HSE06-D3. In 70 random cases, two searches that were at least as thorough as this one differed by over 0.05 eV in five (by up to 1.2 eV, or about 50%), and in a sixth only one of them found a minimum with the molecule whole. So a lower structure is missed in a few per cent or more. In 25 cases, 1.3 to 2 times the area moved the energy by 0.02 eV on average (1%), and 0.19 at most. In 27 cases on nine crystalline faces, a slab half as thick again moved it by 0.01 eV on average (1%) and 0.08 at most, but on rutile TiO₂(110) the thickness moved it by up to 0.3 eV (12%).", "adsorption_energy_eV": {"r²SCAN+rVV10": -1.73, "rev-vdW-DF2": -1.43, "RPBE-D3": -1.14, "HSE06-D3": -2.04, "ωB97M-V": -1.87}, "agreement": "The 5 functionals agree on the sign. They span 0.90 eV, or 52% of r²SCAN+rVV10's value.", "lower_product_from_another_start": {"about": "So in r²SCAN+rVV10 the whole adsorbate is at best metastable. The barrier to this wasn't calculated and may be high, and other products may lie lower.", "binding": "It is split into Cl3Si (bonded to the surface's O and Zr) and Cl (bonded to the surface's Zr). Within the adsorbate 1 Si–Cl bond opened.", "energy_from_the_same_zero_eV": {"r²SCAN+rVV10": -2.92, "rev-vdW-DF2": -2.5, "RPBE-D3": -2.16, "HSE06-D3": -3.15, "ωB97M-V": -3.13}}, "log10_of_the_desorption_rate_per_s": {"about": "Only an estimate, which takes the binding energy for the barrier. Its prefactor of 1e16 per second is assumed, and could be off by two or three powers of ten. Each 0.1 eV of error in the energy is about another, and r²SCAN+rVV10 mostly binds too strongly, so the true rate is probably higher, and may lie outside the range. A reaction may come first.", "150 °C": {"r²SCAN+rVV10": -5, "range_over_the_functionals": [-8, 2]}, "300 °C": {"r²SCAN+rVV10": 1, "range_over_the_functionals": [-2, 6]}}, "in_r²SCAN+rVV10": {"geometry": {"about": "A bond here is a distance within 0.4 Å of the sum of two covalent radii, or 0.3 Å with H.", "binding": "Its Si is bonded to 1 O of the surface; 2 of its Cl are each bonded to 1 Zr of the surface.", "bonds_to_the_surface": {"adsorbate Si (which had bonds to 4 Cl) to surface O (which had bonds to 2 Zr)": {"ang": [1.68], "bond_index_ICOBI": [0.67]}, "adsorbate Cl (which had bonds to 1 Si) to surface Zr (which had bonds to 6 O)": {"ang": [2.68, 2.9], "bond_index_ICOBI": [0.38, 0.26]}}, "height_of_its_lowest_Cl_over_the_outermost_O_ang": 1.29, "its_most_changed_bonds_free_and_adsorbed_ang": {"Si–Cl": [[2.022, 2.207], [2.022, 2.198], [2.022, 2.119], [2.022, 2.117]]}, "largest_move_in_the_slab_but_for_H_ang": {"O": 0.2}, "shortest_distance_to_its_periodic_images_ang": 8.57}, "parts_of_the_energy_eV": {"straining_the_slab": 0.99, "straining_the_adsorbate": 2.32, "joining_the_two_in_those_shapes": -5.04}, "rVV10's_term_within_the_whole_eV": -0.51, "bader_charges_e": {"net_on_the_adsorbate's_atoms": 0.04, "at_its_closest_bonds_before_and_after": {"adsorbate Si (which had bonds to 4 Cl)": [3.03, 3.04], "surface O (which had bonds to 2 Zr)": [-1.21, -1.51], "adsorbate Cl (which had bonds to 1 Si)": [-0.76, -0.73], "surface Zr (which had bonds to 6 O)": [2.65, 2.67]}}, "dipole_of_the_free_adsorbate_debye": 0.0, "shift_of_the_vacuum_level_on_adsorption_eV": 0.9, "vibrations": {"about": "Harmonic and unscaled. The slab is fixed but for atoms bonded to the adsorbate (unless 6.5 or more times as heavy as their partner), so some modes are partly the slab's. The zero-point change is with all of it fixed. The adsorbed list has only modes with over 12% of their kinetic energy on the adsorbate, so it may lack the Si–O stretching against the surface, in which mostly the slab's lighter atom moves. Modes against the surface are rough, and those under 100 cm⁻¹ aren't listed.", "free_per_cm": [614, 611, 611, 416, 218, 218, 218, 145, 145], "adsorbed_per_cm": [822, 534, 492, 474, 420, 377, 306, 286, 283, 259, 247, 238, 226, 173, 145, 127], "change_of_zero_point_energy_on_adsorption_eV": 0.02}, "other_relaxed_structures": [{"binding": "3 of its Cl are each bonded to 1 Zr of the surface; its Si is bonded to 1 O of the surface.", "closest_bonds": ["adsorbate Cl (which had bonds to 1 Si) to surface Zr (which had bonds to 6 O), 2.70 Å", "adsorbate Si (which had bonds to 4 Cl) to surface O (which had bonds to 3 Zr), 1.72 Å"], "energy_from_the_same_zero_eV": -1.49}], "structure": {"about": "In Å, from the slab's nearest atom, with z along the outward normal.", "cell_ang": [[11.97, 0.0, 0.0], [-4.981, 11.115, 0.0], [0.0, 0.0, 30.0]], "adsorbate": ["Si 0.23 0.22 1.65", "Cl 0.85 -1.79 1.90", "Cl 1.60 1.88 1.25", "Cl -1.87 0.91 1.72", "Cl 0.40 0.59 3.72"], "nearest_atoms_of_the_slab": ["O 0.00 0.00 0.00", "Zr -1.74 0.91 -0.96", "Zr 1.58 3.04 -1.41", "O 3.59 2.67 -0.73", "O -2.82 2.80 -0.55", "O -0.42 2.49 -1.14", "O -2.85 -1.07 -0.63", "O 2.87 -0.96 -0.55", "O 2.01 1.05 -2.00", "O -0.22 -2.50 -1.25", "Zr 1.06 -0.93 -1.60", "Zr 4.08 0.62 -1.22"]}}, "orbital_levels_from_the_vacuum_eV": {"about": "A thin slab's edges differ from a thick crystal's, and may be those of either face. An empty level within 1.2 eV of the vacuum is left out.", "r²SCAN+rVV10": {"clean_slab_over_the_whole_zone": {"highest_filled": -6.85, "lowest_empty": -2.74}, "free_adsorbate": {"highest_filled": -8.47, "lowest_empty": -1.39}, "with_the_adsorbate_on_the_mesh": {"highest_filled": -7.59, "lowest_empty": -3.61, "shares_of_those_on_the_adsorbate": [0.91, 0.0]}}, "HSE06": {"clean_slab_over_the_whole_zone": {"highest_filled": -7.54, "lowest_empty": -2.34}, "free_adsorbate": {"highest_filled": -9.15, "lowest_empty": -1.26}, "with_the_adsorbate_on_the_mesh": {"highest_filled": -8.24, "lowest_empty": -3.24, "shares_of_those_on_the_adsorbate": [0.92, 0.0]}}}, "runs_below": "They are those on the slab with its adsorbate, and any that ran out of memory. The references' had like inputs, and are left out with their warnings. The first steps were stopped after six on purpose, which the DFT code can call a failure.", "run_times": ["relaxations with a learned potential, and not DFT (113 atoms): 14 s on one shared H100.", "search for poses with the learned potential PET-MAD-S 1.6.0 and D3 (113 atoms): 1,126 s on 16 vCPUs (Intel Xeon).", "r²SCAN+rVV10 first steps from several poses in the DFT code, 4 runs (113 atoms): 199 to 429 s each on 8 vCPUs (AMD EPYC).", "r²SCAN+rVV10 relaxation, 2 runs (113 atoms): 98 to 146 s each on 8 vCPUs (AMD EPYC).", "r²SCAN+rVV10 forces at displaced structures, for vibrations, in the DFT code (113 atoms): 2,030 s on 8 vCPUs (AMD EPYC).", "r²SCAN+rVV10 single point, 3 runs (113 atoms): 252 to 414 s each on 8 vCPUs (AMD EPYC).", "rev-vdW-DF2 and RPBE single points, 2 runs (113 atoms): 54 to 149 s each on 8 vCPUs (AMD EPYC, Intel Xeon).", "HSE06 single point, 2 runs (113 atoms): 16 to 28 s each on one H200.", "ωB97M-V single point, 2 runs (113 atoms): 29 to 30 s each on one H200."]}